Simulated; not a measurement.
{"formula": "BaZn6Al2", "space_group": "P4/mmm", "property": "optical response and colour of a metal", "method": {"name": "r²SCAN", "program": "dft", "known_error": "In our tests on 21 metals, its reflectance near 633 nm missed the measured one by 4 percentage points in the median, but by 19 to 28 in copper, TiN and AuAl₂, and in an earlier test by 38 in VN."}, "notes": ["The spectrum is that of independent particles, without local fields or spin–orbit coupling. The free electrons' damping isn't calculated, but taken as 0.1 eV. The transitions between bands are smeared by 0.1 eV, and their lifetimes, which would smooth peaks and dips, are left out.", "A reflectance is a flat surface's at normal incidence, and the colour is that of its mirror reflection in daylight. They and ε are means over polarisations. The film is free-standing and has that mean ε, and the sunlight is AM1.5G. The sphere is far smaller than the wavelength, and a value for a range is a mean over photon energy. The dip is the lowest clear local minimum from 390 to 750 nm, and its place is only rough.", "The lowest plasmon is taken as the first energy at which ε₁ rises through zero with an ε₂ under 2, or under 5 if that zero is sharp. The strongest peak of energy loss can lie far higher. Over 8 eV ε₁ often grazes zero, so the plasmon can be many eV wide, and another zero could have counted. Its energy hasn't been tested against measurement."], "structure": {"cell": {"a": 4.508, "c": 8.32}, "sites": [["Ba", "1a", 0, 0, 0], ["Zn", "1b", 0, 0, 0.5], ["Zn", "1d", 0.5, 0.5, 0.5], ["Zn", "4i", 0, 0.5, 0.3233], ["Al", "2h", 0.5, 0.5, 0.1644]], "relaxed_in": "r²SCAN", "starting_structure": "a calculated one from the Alexandria database"}, "values": {"unscreened_plasma_energy_of_free_electrons_eV": 5.51, "least_unscreened_plasma_energy_over_polarisations_eV": 3.6, "polarisation_of_plasmon_and_onset": "across c", "lowest_plasmon_eV": 11.85, "interband_onset_eV": null, "reflectance_percent": {"450 nm": 73, "550 nm": 66, "633 nm": 65, "650 nm": 66}, "permittivity_at_633_nm": {"ε1": -10, "ε2": 25}, "dip_in_reflectance": {"wavelength_nm": 580, "reflectance_percent": 64}, "interband_ε2": {"0.5 eV": 78, "0.75 eV": 89, "1 eV": 49, "1.25 eV": 37, "1.5 eV": 36, "2 eV": 25, "3 eV": 13, "5 eV": 3.2}, "plasmonic_quality_−ε1/ε2_at_633_nm": 0.42, "colour_CIELAB": {"L*": 85, "a*": -1, "b*": -5, "C*": 5}, "sunlight_absorbed_by_an_opaque_piece_percent": 28, "daylight_through_a_10_nm_film_percent": 15, "width_of_hyperbolic_range_eV": 0.0, "absorption_of_a_small_sphere_in_water_um2_per_um3": {"400 to 700 nm": 9.4, "700 to 1350 nm": 3.4}, "mean_interband_ε2_from_800_to_2500_nm": 58}, "ground_state": {"method": "r²SCAN", "program": "dft", "energy_above_hull_meV_per_atom": 121, "magnetic_order": "none"}, "notes_on_the_results": {"notes": ["The free electrons' plasma energy is 5.51 eV (6.2 across c and 3.6 along c). The plasmon is given for light polarised across c, where the crystal conducts best. With the transitions between bands, the lowest plasmon lies at 11.85 eV, where that polarisation's ε₁ rises through zero and ε₂, with the free electrons' part, is 0.57.", "Up to 8 eV, the mean ε₂ of the transitions between bands has a local peak of 94 at 0.6 eV. For light polarised across c, the ε₂ of the transitions between bands is already over 1 at 0.3 eV, the lowest energy that is looked at, so no onset is given. A clear window, in which it stays under 1 just above the plasmon, is looked for only where the plasmon lies under 5 eV.", "At 633 nm, by axis, ε is −16 + 27i across c and 0.57 + 21i along c. Depending on the polarisation, it reflects 71% across c and 54% along c, a contrast of 17 points.", "The absorption of a small sphere of it in water has no strong, clear peak between 0.5 and 5 eV, but rises to 100 μm² per μm³ by 5 eV. The sphere's plasmon needs ε₁ near −3.5 and a small ε₂.", "From 1.95 eV to 2.35 eV, ε₁ is negative for one polarisation and positive for another, and that is the widest of several such stretches. But to count as hyperbolic it has to be larger in size than ε₂ in both, and no such range is 0.05 eV wide. Within that stretch it comes nearest at 2.16 eV, where ε is −14 + 25i across c and 5.0 + 26i along c."]}, "run_times": {"this_property": ["r²SCAN single point with independent-particle optics (9 atoms, 384 k-points, 192-point k-mesh for the optics, 101 bands, k·p interpolation between the k-points): 83 s on 4 vCPUs (Intel Xeon)."]}}